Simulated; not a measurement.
{"formula": "NiRhZnGe", "space_group": "I-4m2", "property": "relaxed structure and formation energy", "method": {"name": "r²SCAN", "program": "dft", "known_error": "On alloys and other crystals with few anions or none in our tests, it missed measured formation enthalpies by 0.05 eV per atom and volumes by 1.5% on average. Its competing phases and elements may have used any of our builds. Put on one zero, their energies agreed within 0.13 meV per atom in nine of ten, but about one magnetic run in fifty ended in another state."}, "notes": ["A learned potential took the relaxation's first steps, and DFT finished it. No distortion of lower symmetry was looked for, except any that an order of spins or orbitals brings, so the crystal may be unstable against one.", "The hull is built from a list of measured and predicted phases of these elements, in the same method. Most of those were relaxed by a learned potential and then loosely by DFT, which in a few left the potential's cell as it was.", "In our tests the cohesive energies of 22 transition metals missed by 0.4 eV per atom on average, and a compound carries its elements' errors in proportion.", "The states at the Fermi level are averaged over about 0.1 eV.", "Our list of phases has no other structure of this formula, so none was compared."], "caution": "Some of these results are doubtful; see the notes after them.", "structure": {"cell": {"a": 3.882, "c": 6.784}, "sites": [["Ni", "2a", 0, 0, 0], ["Rh", "2b", 0, 0, 0.5], ["Zn", "2c", 0, 0.5, 0.25], ["Ge", "2d", 0, 0.5, 0.75]], "relaxed_in": "r²SCAN", "before_relaxation": {"source": "a calculated one from the Alexandria database", "space_group": "I-4m2", "cell": {"a": 3.951, "c": 6.813}, "sites": [["Ni", "2a", 0, 0, 0], ["Rh", "2b", 0, 0, 0.5], ["Zn", "2c", 0, 0.5, 0.25], ["Ge", "2d", 0, 0.5, 0.75]]}}, "values": {"formation_energy_eV_per_atom": -0.325, "energy_above_hull_meV_per_atom": 93, "cohesive_energy_eV_per_atom": 4.19, "band_gap_eV": 0.0, "states_at_fermi_level_per_eV_per_atom": 0.35, "unenhanced_sommerfeld_coefficient_mJ_per_K2_per_mol_of_atoms": 0.83, "density_g_per_cm3": 9.74, "volume_Å3_per_atom": 12.78, "magnetic_order": "none", "dimensions_of_bonding": 3, "is_polar": false, "nearest_neighbours_Å": {"Ni–Ge": 2.58, "Ni–Zn": 2.58, "Rh–Zn": 2.58}, "neighbours": {"Ni": "4 Zn at 2.58 Å, 4 Ge at 2.58 Å and 4 Rh at 2.74 Å [cuboctahedron]", "Rh": "4 Zn at 2.58 Å, 4 Ge at 2.58 Å and 4 Ni at 2.74 Å [cuboctahedron]", "Zn": "4 Ni at 2.58 Å, 4 Rh at 2.58 Å and 4 Ge at 2.74 Å [cuboctahedron]", "Ge": "4 Ni at 2.58 Å, 4 Rh at 2.58 Å and 4 Zn at 2.74 Å [cuboctahedron]"}, "shortest_distances_of_other_pairs_Å": {"Ni–Ni": 3.88, "Rh–Rh": 3.88, "Zn–Zn": 3.88, "Ge–Ge": 3.88}, "lowest_mixture_of_other_formulas": [{"formula": "Rh3Zn2Ge", "space_group": "P-3m1", "share_of_atoms": 0.5, "formation_energy_eV_per_atom": -0.575, "structure_is_by_analogy": true}, {"formula": "NiGe", "space_group": "Pnma", "share_of_atoms": 0.3, "formation_energy_eV_per_atom": -0.263, "structure_is_from": "the Materials Project"}, {"formula": "Ni6Zn5Ge", "space_group": "Immm", "share_of_atoms": 0.2, "formation_energy_eV_per_atom": -0.257, "structure_is_by_analogy": true}], "energy_above_that_mixture_meV_per_atom": 93}, "notes_on_the_results": {"notes": ["In a separate calculation of its elastic constants at 0 K, a strain lowered the structure's energy, so it came out mechanically unstable. These values are for it undistorted.", "The formation energy is relative to ferromagnetic fcc Ni, fcc Rh, hcp Zn and diamond Ge.", "No lower state came from starting with parallel or opposed spins."]}, "run_times": {"relaxation_and_ground_state": ["The learned potential PET-OMat, first guess at the structure, which DFT may not use (4 atoms): 6 s on 4 vCPUs (Intel Xeon).", "r²SCAN single point, 8 runs: from 4 s (4 atoms, 600 k-points, light settings) to 51 s (8 atoms, 300 k-points, spin-polarised, light settings) on 4 vCPUs, summing to 2.4 min.", "r²SCAN relaxation (4 atoms, 800 k-points, 5 steps): 18 s on 4 vCPUs (Intel Xeon).", "r²SCAN relaxation (4 atoms, 4,500 k-points, 5 steps): 9 s on 16 vCPUs (AMD EPYC).", "r²SCAN single point with band energies (4 atoms, 800 k-points, bands at 336 k-points): 11 s on 4 vCPUs (AMD EPYC).", "Together these used 14 vCPU-minutes."]}}